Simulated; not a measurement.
{"material": "amorphous SiO₂/largely crystalline HfO₂ with an oxide layer of 50% Dy and 50% P", "family": "dipole layers between amorphous silica and largely crystalline hafnia", "design": {"dopant": "Dy", "codopant": "P", "share": 50}, "added_cations_1e14_per_cm2": {"Dy": 3.63, "P": 3.63}, "method": "Learned potentials made this structure. NEP89 quenched the two films, and PET-MAD relaxed them, and then, with every mass set to 25 u, melted the middle of the stack at 5000 K, held it at 3200 K for 4.5 ps, cooled it to 1400 K in 9 ps and then to 100 K, and relaxed it. r²SCAN in our DFT code at 500 eV (PAW, Γ point, dipole correction) then relaxed it for up to 12 steps, towards 0.12 eV/Å. Atoms tagged 0 stayed where the potentials put them, and those tagged 2 moved as one body. The undoped stacks' and crystalline oxides' values were calculated beforehand in our DFT code, with the same PAW files. A threshold shift is the vacuum step of a blank, which is the same stack with a layer of HfO₂, less this stack's. The learned potential is poor for open 4f shells, so it melted Y in place of Dy, and only the DFT relaxation tells the two apart. There Dy is trivalent, with its 4f electrons held in the core, so their levels are left out of the gap. In trials with P alone, no chain of bonds joined the silica to the hafnia in 3 of 16 cells. The shift of such a cell is that of two separate faces with the oxide between them, and not of a bonded gate stack.", "check_against_measurements": "This method missed its check: for six elements, differences between mean shifts were 0.32 V off, where 0.25 was allowed and predicting no change gives 0.44. That supports a large change's direction, and not its size. The other quantities are unchecked. Measured with Dy alone, in other stacks: about −0.25 V from a 1 nm cap, of which an unknown share reached the interface (Van Elshocht et al., Journal of Vacuum Science and Technology B 27, 209, 2009). No measured shift was compared for P.", "limits": "There is no silicon channel, gate metal or fixed charge, and the layer was put at the interface by hand. The potentials have no explicit long-range electrostatics. PET-MAD's energies favour large dipoles more than r²SCAN's do, so it probably exaggerates differences between layers. The slab's free faces can set its gap. The melt's height is fixed by an assumed volume for each oxide, which the added thickness mostly repeats.", "note": "This is one small glass. Its step scatters from glass to glass by 0.6 to 1.2 V, depending on the layer, so only the mean of many is a prediction. A state's shares are as our DFT code divides it among the atoms, and another division would give other shares.", "caution": "Some of these results are doubtful; see the notes after them.", "zero_of_the_shifts": "The blank only adds HfO₂ to HfO₂, which should shift nothing, yet its vacuum step lies 0.26 ± 0.05 V from that of the stack with no layer, for an unknown cause. So the zero of these shifts is unsure by about that much, and those from the blank were mostly more negative than the measured ones. This layer's mean shift is negative from the blank and positive from the stack with no layer, so the calculation doesn't show which way it moves a threshold.", "threshold_shift_of_all_cells_V": {"mean": -0.204, "standard_error": 0.08, "cells": 128, "mean_from_the_stack_with_no_layer": 0.061}, "r2SCAN": {"vacuum_step_hafnia_less_silica_eV": 0.594, "slab_gap_eV": 3.53, "highest_filled_state_shares": {"O": 0.95, "Si": 0.0, "Hf": 0.05, "P": 0.0, "Dy": 0.0}, "lowest_empty_state_shares": {"O": 0.71, "Si": 0.27, "Hf": 0.01, "P": 0.0, "Dy": 0.01}, "threshold_shift_V": -1.739, "largest_force_left_eV_per_angstrom": 0.173, "dopants": {"Dy": {"effective_coordination_number": 4.78, "oxygen_bond_angstrom": 2.261, "share_of_its_oxygens_on_Si": 0.0, "share_of_its_oxygens_on_Hf": 0.76}, "P": {"effective_coordination_number": 3.95, "oxygen_bond_angstrom": 1.544, "share_of_its_oxygens_on_Si": 0.12, "share_of_its_oxygens_on_Hf": 0.56}}, "Si_O_Si_bridges": 47, "oxygens_on_one_Si": 2, "O_O_bonds": 0}, "structure_from_the_learned_potentials": {"cell_angstrom": [10.5, 10.5, 30.0], "elements": "O O O O O O O O O Si O O Si Si O Si Si Si O O O O O O O Si O O O O O Si O O O O O O O O O O Si Si Si O Si O O O Si O O O Si Si O O Si Si Si O Si O Si Si O O Si O Si Si O Hf O O Hf Hf Hf O O Hf Hf O O O O Hf O O O O Hf Hf Hf Hf Hf O O O O Hf Hf O O O Hf O Hf O O O Hf Hf O O Hf O O Hf O Hf O O O Hf Hf O O O O O O Hf O O O O O O O O O O O P O O O O P O O O Dy P Dy O O O P Dy Dy O O O O O", "tags": "011011101101010001010010001001110010000111001101111111010001000001001111211122121221111211221111112221122222122211212222221212211111221222121111111111111111111111111111", "positions_angstrom": [[2.528, 2.356, 7.889], [2.796, 8.075, 11.226], [9.66, 0.575, 10.632], [9.384, 2.866, 5.616], [2.765, 2.728, 12.385], [0.53, 4.299, 12.038], [10.032, 9.685, 12.767], [5.701, 1.542, 8.274], [4.259, 2.15, 10.344], [1.737, 7.757, 10.054], [9.777, 0.232, 5.886], [1.176, 6.335, 10.523], [1.121, 2.605, 8.663], [9.68, 0.696, 12.259], [4.651, 5.591, 5.347], [5.046, 5.304, 8.501], [5.757, 1.38, 6.662], [9.83, 9.647, 9.877], [10.267, 6.33, 7.702], [8.221, 1.287, 12.738], [6.161, 8.542, 8.004], [0.676, 4.146, 8.507], [4.575, 8.906, 12.935], [8.3, 8.687, 6.335], [2.06, 7.514, 8.487], [2.782, 2.344, 6.271], [3.215, 0.23, 11.767], [6.246, 7.569, 5.561], [6.214, 5.723, 7.469], [8.827, 8.601, 10.575], [0.805, 9.074, 10.095], [10.456, 5.674, 11.303], [2.756, 3.814, 5.583], [6.211, 10.37, 6.187], [6.888, 2.085, 10.554], [10.495, 1.789, 7.822], [9.468, 9.701, 8.341], [2.093, 6.323, 6.178], [4.251, 1.66, 6.049], [4.669, 9.261, 10.097], [1.249, 2.342, 10.255], [6.536, 7.627, 10.63], [6.706, 8.83, 6.507], [8.045, 3.649, 6.203], [3.834, 9.259, 11.505], [5.391, 1.566, 12.608], [3.29, 5.213, 6.165], [7.916, 8.166, 12.948], [0.297, 1.807, 12.69], [4.681, 6.667, 9.295], [3.924, 1.689, 11.845], [5.636, 4.073, 9.349], [6.791, 10.091, 11.507], [10.045, 6.771, 12.48], [1.117, 7.121, 7.216], [6.826, 1.166, 11.89], [1.428, 1.684, 5.622], [7.371, 4.934, 5.375], [9.78, 4.975, 8.468], [1.23, 2.826, 11.798], [6.162, 5.963, 5.864], [6.855, 2.518, 6.226], [9.676, 9.382, 6.77], [8.59, 4.231, 7.643], [10.389, 1.69, 6.19], [5.526, 8.045, 9.42], [3.717, 4.89, 7.695], [0.492, 8.458, 6.525], [7.471, 8.627, 11.453], [9.408, 5.272, 10.081], [5.639, 2.476, 9.58], [9.532, 8.17, 13.199], [3.518, 9.023, 24.653], [3.326, 4.356, 15.698], [6.769, 3.569, 17.126], [8.544, 9.961, 15.91], [1.769, 2.622, 24.223], [1.77, 7.871, 24.221], [10.496, 4.219, 19.051], [7.021, 6.582, 24.59], [3.298, 0.216, 20.841], [3.518, 5.207, 23.122], [5.269, 7.87, 24.222], [1.495, 0.324, 18.725], [7.789, 2.71, 19.765], [10.477, 2.584, 20.269], [6.922, 5.292, 20.922], [0.022, 10.457, 23.122], [0.042, 7.884, 20.774], [2.038, 8.234, 19.184], [0.017, 3.772, 24.646], [5.268, 9.337, 22.833], [3.836, 9.95, 19.016], [1.643, 1.361, 20.483], [5.369, 6.706, 20.541], [0.044, 9.255, 19.252], [6.852, 4.205, 19.089], [6.764, 8.441, 17.422], [0.02, 6.583, 24.589], [3.52, 1.332, 24.595], [1.77, 4.086, 22.831], [7.136, 9.28, 19.382], [5.766, 6.885, 16.783], [8.771, 9.341, 22.829], [1.771, 1.36, 22.641], [8.772, 6.612, 22.635], [8.769, 2.62, 24.216], [0.02, 9.024, 24.647], [8.777, 1.28, 20.524], [7.016, 3.771, 24.642], [5.266, 1.358, 22.635], [7.02, 1.331, 24.586], [8.82, 6.695, 20.489], [1.677, 6.658, 20.443], [5.269, 6.609, 22.638], [8.85, 8.065, 19.015], [5.267, 2.621, 24.216], [8.768, 4.089, 22.828], [8.775, 1.361, 22.633], [0.018, 5.206, 23.121], [1.772, 6.608, 22.638], [7.019, 10.455, 23.12], [0.073, 0.062, 20.963], [3.519, 3.774, 24.649], [3.912, 6.294, 16.35], [7.018, 5.206, 23.121], [3.519, 10.456, 23.127], [0.053, 5.354, 20.954], [4.952, 8.469, 19.708], [5.01, 3.253, 19.45], [3.314, 9.322, 17.193], [5.769, 6.009, 18.607], [1.772, 9.335, 22.829], [8.77, 7.873, 24.218], [7.2, 0.054, 20.982], [3.519, 6.581, 24.593], [0.019, 1.332, 24.593], [5.267, 4.088, 22.827], [3.528, 5.879, 20.885], [7.02, 9.022, 24.646], [10.407, 3.357, 17.308], [2.506, 3.061, 19.636], [8.735, 5.21, 18.986], [7.118, 7.809, 20.804], [2.819, 8.436, 14.73], [6.826, 4.139, 15.685], [0.13, 8.778, 17.055], [5.382, 3.944, 15.094], [2.188, 2.702, 15.422], [0.418, 0.06, 15.381], [4.167, 9.048, 14.478], [3.54, 4.011, 17.601], [4.27, 0.038, 14.927], [5.755, 0.054, 18.389], [6.329, 10.209, 16.34], [9.963, 9.448, 15.812], [0.114, 3.678, 15.333], [1.564, 5.315, 15.538], [5.391, 8.393, 15.2], [7.009, 5.697, 15.826], [3.733, 2.962, 18.702], [2.33, 0.636, 16.363], [2.078, 7.342, 16.922], [8.031, 3.598, 14.943], [3.703, 1.576, 18.01], [9.958, 8.194, 14.784], [1.284, 5.756, 18.643], [8.862, 0.03, 18.944]]}, "structure_after_r2SCAN": {"cell_angstrom": [10.5, 10.5, 30.0], "elements": "O O O O O O O O O Si O O Si Si O Si Si Si O O O O O O O Si O O O O O Si O O O O O O O O O O Si Si Si O Si O O O Si O O O Si Si O O Si Si Si O Si O Si Si O O Si O Si Si O Hf O O Hf Hf Hf O O Hf Hf O O O O Hf O O O O Hf Hf Hf Hf Hf O O O O Hf Hf O O O Hf O Hf O O O Hf Hf O O Hf O O Hf O Hf O O O Hf Hf O O O O O O Hf O O O O O O O O O O O P O O O O P O O O Dy P Dy O O O P Dy Dy O O O O O", "tags": "011011101101010001010010001001110010000111001101111111010001000001001111211122121221111211221111112221122222122211212222221212211111221222121111111111111111111111111111", "positions_angstrom": [[2.528, 2.356, 7.889], [2.767, 7.958, 11.22], [9.636, 0.501, 10.624], [9.384, 2.866, 5.616], [2.715, 2.595, 12.377], [0.499, 4.188, 11.945], [9.972, 9.571, 12.734], [5.701, 1.542, 8.274], [4.215, 2.057, 10.345], [1.706, 7.667, 10.058], [9.777, 0.232, 5.886], [1.162, 6.218, 10.456], [1.121, 2.605, 8.663], [9.628, 0.586, 12.249], [4.651, 5.591, 5.347], [5.046, 5.304, 8.501], [5.757, 1.38, 6.662], [9.796, 9.572, 9.881], [10.267, 6.33, 7.702], [8.172, 1.148, 12.716], [6.161, 8.542, 8.004], [0.676, 4.146, 8.507], [4.649, 8.647, 12.836], [8.3, 8.687, 6.335], [2.06, 7.514, 8.487], [2.782, 2.344, 6.271], [3.195, 0.086, 11.804], [6.246, 7.569, 5.561], [6.214, 5.723, 7.469], [8.755, 8.529, 10.508], [0.747, 8.957, 10.129], [10.438, 5.568, 11.251], [2.756, 3.814, 5.583], [6.211, 10.37, 6.187], [6.837, 2.054, 10.579], [10.495, 1.789, 7.822], [9.468, 9.701, 8.341], [2.093, 6.323, 6.178], [4.251, 1.66, 6.049], [4.603, 9.209, 10.068], [1.226, 2.252, 10.232], [6.484, 7.554, 10.586], [6.706, 8.83, 6.507], [8.045, 3.649, 6.203], [3.822, 9.122, 11.508], [5.338, 1.429, 12.595], [3.29, 5.213, 6.165], [7.865, 8.069, 12.89], [0.256, 1.698, 12.688], [4.632, 6.662, 9.254], [3.881, 1.556, 11.842], [5.578, 4.049, 9.357], [6.746, 10.019, 11.426], [9.989, 6.68, 12.354], [1.117, 7.121, 7.216], [6.777, 1.078, 11.878], [1.428, 1.684, 5.622], [7.371, 4.934, 5.375], [9.78, 4.975, 8.468], [1.188, 2.722, 11.781], [6.162, 5.963, 5.864], [6.855, 2.518, 6.226], [9.676, 9.382, 6.77], [8.59, 4.231, 7.643], [10.389, 1.69, 6.19], [5.489, 8.026, 9.396], [3.717, 4.89, 7.695], [0.492, 8.458, 6.525], [7.416, 8.551, 11.411], [9.36, 5.221, 10.047], [5.594, 2.448, 9.603], [9.484, 8.036, 13.119], [3.653, 8.114, 24.506], [3.45, 3.513, 15.668], [6.96, 2.876, 16.946], [8.563, 9.488, 15.953], [1.904, 1.713, 24.076], [1.904, 6.962, 24.073], [10.392, 3.282, 18.978], [7.156, 5.673, 24.442], [3.45, -0.749, 20.751], [3.653, 4.298, 22.975], [5.404, 6.961, 24.074], [1.75, -0.55, 18.635], [8.407, 2.092, 19.423], [10.75, 1.727, 20.248], [7.046, 4.41, 20.763], [0.157, 9.548, 22.975], [0.189, 7.014, 20.647], [2.064, 7.277, 18.964], [0.152, 2.863, 24.499], [5.403, 8.428, 22.686], [3.996, 9.094, 18.906], [1.86, 0.507, 20.398], [5.486, 5.831, 20.403], [0.206, 8.428, 19.156], [7.056, 3.407, 18.919], [6.857, 7.706, 17.275], [0.155, 5.674, 24.442], [3.655, 0.423, 24.448], [1.904, 3.177, 22.684], [7.309, 8.465, 19.264], [5.772, 6.182, 16.719], [8.906, 8.432, 22.682], [1.906, 0.451, 22.494], [8.907, 5.703, 22.488], [8.904, 1.711, 24.068], [0.155, 8.115, 24.5], [8.979, 0.475, 20.376], [7.151, 2.862, 24.495], [5.401, 0.449, 22.488], [7.155, 0.422, 24.439], [8.952, 5.89, 20.353], [1.761, 5.707, 20.265], [5.404, 5.7, 22.49], [9.016, 7.278, 18.87], [5.402, 1.712, 24.069], [8.903, 3.18, 22.681], [8.91, 0.452, 22.486], [0.153, 4.297, 22.974], [1.906, 5.699, 22.49], [7.154, 9.546, 22.973], [0.206, -0.79, 20.814], [3.654, 2.864, 24.501], [3.933, 5.521, 16.264], [7.153, 4.297, 22.973], [3.654, 9.546, 22.979], [0.115, 4.468, 20.813], [5.044, 7.55, 19.521], [5.374, 2.235, 19.232], [3.515, 8.397, 17.096], [5.907, 5.152, 18.448], [1.907, 8.426, 22.682], [8.905, 6.964, 24.07], [7.375, -0.728, 20.819], [3.654, 5.672, 24.445], [0.154, 0.422, 24.445], [5.402, 3.178, 22.679], [3.647, 5.009, 20.698], [7.154, 8.113, 24.499], [10.568, 2.375, 17.274], [2.917, 2.082, 19.64], [8.815, 4.556, 18.765], [7.237, 6.97, 20.646], [2.814, 8.172, 14.561], [6.943, 3.495, 15.529], [0.291, 8.313, 16.883], [5.494, 3.232, 14.975], [2.396, 1.834, 15.384], [0.361, -0.24, 15.36], [4.256, 8.582, 14.403], [3.768, 3.156, 17.566], [4.48, -0.49, 14.979], [5.897, -0.736, 18.389], [6.358, 9.54, 16.33], [9.996, 9.068, 15.775], [0.284, 2.67, 15.306], [1.651, 4.406, 15.483], [5.377, 7.731, 15.035], [7.011, 5.06, 15.686], [4.021, 2.029, 18.581], [2.43, -0.265, 16.307], [2.078, 6.443, 16.865], [8.161, 3.031, 14.768], [3.908, 0.692, 17.805], [9.977, 7.912, 14.652], [1.296, 4.794, 18.505], [9.031, -0.762, 18.819]]}, "notes_on_the_results": {"known_limit": "Where our DFT code holds a lanthanide's 4f shell in the core, it uses pslibrary's PAW files with an added f projector. That projector was set by agreement with VASP, so a repeat in VASP isn't wholly independent. "}, "run_times": ["melt and quench of 2 cells with the learned potential PET-MAD, 64 runs (168 atoms): 2,572 to 6,268 s each on 4 vCPUs (AMD EPYC, Intel Xeon).", "r²SCAN relaxation in our DFT code, 128 runs (168 atoms): 143 to 1,090 s each on 16 vCPUs (AMD EPYC, Intel Xeon).", "HSE06 single point in our DFT code, 4 runs (168 atoms): 658 to 1,428 s each on 16 vCPUs (AMD EPYC, Intel Xeon)."]}